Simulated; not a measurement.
{"formula": "Li2Mn(SO4)2", "space_group": "P2_1/c", "property": "refractive index and optical absorption", "method": {"name": "r²SCAN+U by independent particles, moved to HSE06's gap, without excitons, local fields, phonons or spin–orbit coupling", "program": "dft", "known_error": "We have no test on magnets, and in our tests on 54 other crystals with direct gaps over 1.2 eV, it missed the refractive index measured below the gap by 3% on average."}, "notes": ["In a magnet one shift for all transitions is crude, and those within an ion's own shell, which colour many such crystals, are missing.", "The onsets share the error of HSE06's gap. We have no test on such salts of divalent manganese, and in our tests on ten ionic halides without moments, to which it gave 4 to 6 eV, HSE06 was 1.1 to 2.6 eV narrower than the measured band gap.", "The remaining notes are on the crystal's structure and ground state.", "In our tests on oxides of divalent Mn or Ni, the gap in r²SCAN with a U was mostly too narrow, by up to 1.8 eV.", "r²SCAN+U can choose the wrong magnetic order, or give one to a crystal that really has none."], "structure": {"cell": {"a": 4.991, "b": 8.321, "c": 8.852, "beta": 121.07}, "sites": [["Li", "4e", 0.0181, 0.1305, 0.6047], ["Mn", "2a", 0, 0, 0], ["S", "4e", 0.3315, 0.6976, 0.2984], ["O", "4e", 0.1768, 0.5857, 0.1494], ["O", "4e", 0.1914, 0.6392, 0.7456], ["O", "4e", 0.2886, 0.6467, 0.4449], ["O", "4e", 0.3295, 0.2037, 0.1372]], "relaxed_in": "r²SCAN+U (U = 1.7 eV on Mn)", "starting_structure": "a calculated one from the Materials Project"}, "values": {"refractive_index_at_long_wavelengths": 1.58, "electronic_permittivity": 2.49, "refractive_index_at_589_nm": 1.59, "refractive_index_at_589_nm_by_polarisation": {"at 58° from c": 1.58, "at 26° from a": 1.59, "along b": 1.59}, "birefringence_at_long_wavelengths": 0.01, "birefringence_at_589_nm": 0.01, "abbe_number": 75, "onset_of_direct_absorption_at_1_per_μm_eV": 6.55, "onset_above_band_gap_eV": 0.18, "onset_of_direct_absorption_at_10_per_μm_eV": 8.05, "direct_absorption_at_589_nm_per_μm": 0, "efficiency_of_an_ideal_solar_cell_0.5_μm_thick_by_direct_absorption_percent": 0.0}, "ground_state": {"method": "r²SCAN+U", "program": "dft", "energy_above_hull_meV_per_atom": 0, "magnetic_order": "antiferromagnetic"}, "notes_on_the_results": {"notes": ["Every transition is moved up by 1.12 eV, which makes the least direct gap 6.42 eV, as in HSE06. The band gap in HSE06 is 6.37 eV, and without phonons nothing is absorbed between the two.", "The transition across r²SCAN+U's least direct gap, at Γ, is forbidden or nearly so: its Kane energy 2|p|²/m is under 0.01 eV. The first transition at that point whose mean Kane energy is 1 eV or more lies 2.80 eV higher.", "Some polarisation reaches 1 per μm at 6.54 eV, and at 6.64 eV all of them do, a spread of 0.10 eV. The first polarisation lies along b and the last nearly perpendicular to the bc plane, 90° apart.", "Up to 13 eV, the mean ε₂, smoothed, has peaks of 0.19 at 6.8 eV, 0.81 at 8.9 eV and 3.6 at 11.9 eV."]}, "run_times": {"this_property": ["HSE06 single point with band energies (26 atoms, 20 k-points, bands at 9 k-points, spin-polarised): 69 s on 16 vCPUs (AMD EPYC).", "r²SCAN+U single point with independent-particle optics, 2 runs (26 atoms, 144 k-points, spin-polarised): 60 s (1 k-point for the optics, 57 empty bands) and 48 min (81 empty bands) on 16 vCPUs (AMD EPYC).", "Together these used 13 vCPU-hours."]}}